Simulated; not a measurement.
{"what": "The passage of one Y atom through monolayer GaS with one S vacancy in the upper face.", "series": ["Metals through monolayer GaS with one S vacancy in the upper face (the metal changes)", "Y through openings in monolayer GaS (the opening changes)", "Y through sheets with one chalcogen vacancy in the upper face (the sheet changes)"], "method": "Plane-wave PAW DFT in our DFT code, with a smooth cutoff about 360 eV, Gaussian smearing of 0.01 eV, a dipole correction and a search for lower electronic states at each minimum and top. Structures, and every value that names no other method, are from r²SCAN+rVV10 on Γ alone, at its own lattice constant. The values of HSE06+rVV10, rev-vdW-DF2, RPBE are single points at those structures, and not their own minima or saddles. HSE06's rVV10 has our DFT code's own fitted damping. RPBE has no dispersion. Each value under energies includes the change that r²SCAN+rVV10 gave on a Γ-centred 3×3 k-mesh. The periodic cell is neutral, with one guest, and the sheet free-standing, with no substrate, metal film or field. Energies are static, with no zero-point or thermal terms, and with collinear spin and no spin–orbit coupling.", "search": "The learned potential PET-MAD-S 1.6 proposed the structures: it dropped the atom on up to ten spots of each face (or of one, where they're alike) and put it at 16 random places in the sheet, all within 2.7 Å of the defect's middle, and relaxed 11 ways through, of which 3 had their minima relaxed in DFT. The minima and tops given here were then relaxed in r²SCAN+rVV10, with every atom free and the cell fixed, the tops by a climbing elastic band. The atom was also dropped into the widest channel in r²SCAN+rVV10 itself. The path is the lowest over all those hops, which may be joined through copies by symmetry. Hops that looked far lower than the highest weren't climbed. No path was tried on which the atom stays behind in place of one of the sheet's, so a lower route may exist. The landings and the path were chosen on the coarser k-mesh. In choosing the deepest minimum, one more within 0.15 eV of the lowest was also compared on the finer one.", "lab_check": "The barriers are unchecked, as we found no measured one for a metal's passage through a known opening. Against related measurements, mostly on supported sheets or bulk crystals, r²SCAN+rVV10 missed two of our marks. Taking a top under the free atom's energy plus 0.3 eV as passable, it gave 4 of 5 reported outcomes (3 of them inferred with DFT's help), but not the only one that was blocked, Au at bilayer silica. For K on graphene it gave a binding 46% (0.46 eV) stronger, and a height just over 7% lower, than those on graphite, against marks of 25% and 7%. It met our marks on 6 bond lengths in graphene's holes (1.2% off on average; 4 are EXAFS fits of N-doped carbon powders) and on adatoms' sites and magnetism (5 of 6 right, but not Co's site).", "known_errors": "The search can miss a lower path or minimum. A second one, with other random starts and twice the effort, moved 5 of 58 random cases' barriers by over 0.1 eV: one down by 0.4 eV (53%), and four up by 8 to 14%. Another learned potential led DFT to a barrier over 0.1 eV lower in 2 of 27 (by 4 to 5%), and to such a deeper minimum in 1 of 28 (by 7% of its binding). Cells about twice as large moved 10 barriers by 0.05 eV on average (1.5% of their mean, but 45% of the smallest), and their binding energies by up to 7%, though the cases that depend most on the k-mesh weren't among them. In 4 cases VASP, on the same structures, differed by up to 0.02 eV in the barrier (at most 8%) and up to 0.13 eV in the binding energy (29% of that one).", "definitions": "A minimum counts if the guest has pulled none of the sheet's atoms from its place and lies within 3.5 Å of the defect's axis, or else only where no other was found. A landing is the lowest such one that an atom dropped from that side relaxed into, which can lie within the sheet, or at which the proposed paths stopped at over 2.8 Å from the middle on that side, if the way from there has the same top. A barrier is the path's top over that landing, so it leaves out the energy to get away again afterwards. The binding energy is the free atom's and the empty sheet's, less that of the deepest minimum that counts, which needn't lie on the path. A height is over the sheet's middle plane, as that lies about the atom. The solid metal is hcp Y. An atom is out of its place if it has lost over half of its bonds or, except at a landing, if the guest has taken its site. Such exchanges weren't searched for, and can lie much deeper.", "doubts": ["Some of these results are doubtful; see the notes after them."], "empty_sheet": {"cell": "Ga32S31", "unstrained_lattice_constant_A": 3.577, "faces_are_alike": false, "widest_straight_channel_radius_to_the_nuclei_A": 1.96, "cell_moment_muB": {"r²SCAN+rVV10": 0.0, "HSE06+rVV10": 0.0, "rev-vdW-DF2": 0.0, "RPBE": 0.0}, "highest_filled_and_lowest_empty_level_from_the_upper_vacuum_eV": {"r²SCAN+rVV10": [-6.12, -4.05], "HSE06+rVV10": [-6.36, -3.89]}, "about": "This is the lowest form that was found from starts near the plain cut. One whose atoms have hopped to other sites could be lower.", "largest_move_as_the_opening_relaxed_A": 0.27}, "free_atom_moment_muB": {"r²SCAN+rVV10": 1.0, "HSE06+rVV10": 1.0, "rev-vdW-DF2": 1.0, "RPBE": 1.0}, "outcome": "A trap lies on the path, out of which the atom has to climb about 2.1 eV in r²SCAN+rVV10, more than the barrier from above. On the way from below the atom meets a trap, out of which it has to climb about 1.5 eV in r²SCAN+rVV10, more than the barrier from that side. The highest hop stays outside the sheet, on one face, so the crossing itself is easier than the barrier. In r²SCAN+rVV10 the opening holds the atom 2.5 eV more tightly than the perfect sheet does, so getting away costs more than passing.", "energies": {"barrier_from_above_eV": {"r²SCAN+rVV10": 1.35, "HSE06+rVV10": 1.34, "rev-vdW-DF2": 1.13, "RPBE": 1.16}, "barrier_from_below_eV": {"r²SCAN+rVV10": 0.4, "HSE06+rVV10": 0.42, "rev-vdW-DF2": 0.5, "RPBE": 0.49}, "binding_energy_eV": {"r²SCAN+rVV10": 4.2, "HSE06+rVV10": 4.15, "rev-vdW-DF2": 3.94, "RPBE": 3.27}, "top_over_the_free_atom_eV": {"r²SCAN+rVV10": -2.84, "HSE06+rVV10": -2.81, "rev-vdW-DF2": -2.8, "RPBE": -2.11}, "deepest_minimum_over_the_solid_metal_eV": {"r²SCAN+rVV10": 0.14}, "top_over_the_solid_metal_eV": {"r²SCAN+rVV10": 1.49}, "deepest_minimum_over_an_adatom_on_the_perfect_sheet_eV": {"r²SCAN+rVV10": -2.49, "HSE06+rVV10": -2.46, "rev-vdW-DF2": -2.19, "RPBE": -2.12}, "top_over_an_adatom_on_the_perfect_sheet_eV": {"r²SCAN+rVV10": -1.14, "HSE06+rVV10": -1.12, "rev-vdW-DF2": -1.06, "RPBE": -0.96}}, "agreement": {"barrier_from_above": "The 4 functionals span 0.22 eV (16% of r²SCAN+rVV10's value), and agree on the sign.", "binding_energy": "The 4 functionals span 0.93 eV (22% of r²SCAN+rVV10's value), and agree on the sign.", "top_over_the_free_atom": "The 4 functionals span 0.73 eV (26% of r²SCAN+rVV10's value), and agree on the sign."}, "landing_from_above": {"height_A": 3.18, "nearest_neighbours_A": {"S": [2.73, 2.73], "Ga": [2.76, 2.76, 3.04]}, "guest_hirshfeld_moment_muB": 0.43, "guest_bader_charge_e": 1.54, "largest_move_of_a_sheet_atom_A": 0.4, "cell_moment_muB": {"r²SCAN+rVV10": 1.0, "HSE06+rVV10": 1.0, "rev-vdW-DF2": 1.0, "RPBE": 1.0}, "highest_filled_and_lowest_empty_level_from_the_upper_vacuum_eV": {"r²SCAN+rVV10": [-4.55, -3.73], "HSE06+rVV10": [-4.73, -3.61]}}, "landing_from_below": {"height_A": -3.59, "nearest_neighbours_A": {"S": [2.56, 2.56, 2.6], "Ga": [2.71]}, "guest_hirshfeld_moment_muB": 0.02, "guest_bader_charge_e": 1.76, "sheet_bonds_opened": ["Ga–S from 2.33 to 3.30 Å", "Ga–S from 2.33 to 3.32 Å"], "largest_move_of_a_sheet_atom_A": 0.73, "cell_moment_muB": {"r²SCAN+rVV10": 1.0, "HSE06+rVV10": 1.0, "rev-vdW-DF2": 1.0, "RPBE": 1.0}, "highest_filled_and_lowest_empty_level_from_the_upper_vacuum_eV": {"r²SCAN+rVV10": [-5.19, -4.62], "HSE06+rVV10": [-5.36, -4.5]}}, "top_of_the_path": {"height_A": -4.0, "nearest_neighbours_A": {"S": [2.55, 2.58, 3.09], "Ga": [3.18]}, "guest_hirshfeld_moment_muB": 0.81, "guest_bader_charge_e": 1.49, "sheet_bonds_opened": ["Ga–S from 2.37 to 3.12 Å"], "sheet_bonds_made": ["Ga–Ga from 3.12 to 2.51 Å", "Ga–Ga from 3.12 to 2.45 Å"], "largest_move_of_a_sheet_atom_A": 0.96, "cell_moment_muB": {"r²SCAN+rVV10": 1.0, "HSE06+rVV10": 1.0, "rev-vdW-DF2": 1.0, "RPBE": 1.0}, "highest_filled_and_lowest_empty_level_from_the_upper_vacuum_eV": {"r²SCAN+rVV10": [-5.01, -4.28], "HSE06+rVV10": [-5.24, -4.17]}, "energy_of_bending_the_sheet_alone_eV": 2.87}, "lower_minimum_with_an_atom_of_the_sheet_out_of_its_place": {"under_the_deepest_that_counts_eV": 0.94, "height_A": -1.6, "from_the_axis_A": 1.88, "nearest_neighbours_A": {"S": [2.56, 2.58, 2.59], "Ga": [2.94, 3.07, 3.19]}, "sheet_bonds_opened": ["Ga–Ga from 2.47 to 3.39 Å", "Ga–S from 2.33 to 5.03 Å", "Ga–S from 2.37 to 4.02 Å", "Ga–S from 2.37 to 3.97 Å", "Ga–S from 2.33 to 4.40 Å", "Ga–S from 2.33 to 4.00 Å"], "sheet_bonds_made": ["Ga–Ga from 3.12 to 2.31 Å", "Ga–Ga from 4.11 to 2.51 Å", "Ga–Ga from 3.12 to 2.41 Å", "Ga–S from 4.06 to 2.33 Å", "Ga–S from 4.06 to 2.32 Å"]}, "path": {"about": "From above to below, in r²SCAN+rVV10, without the finer mesh. Energies count from the landing from above, and the images' include the smearing's entropy.", "steps": [{"minimum_eV": 0.0, "height_A": 3.18, "nearest_neighbours_A": {"S": [2.73, 2.73], "Ga": [2.76, 2.76, 3.04]}}, {"hop": "climbed", "top_eV": 0.11, "images_height_A": [3.18, 3.17, 3.26, 3.31, 3.37], "images_eV": [0.0, 0.11, 0.03, -0.06, -0.21], "images_cell_moment_muB": [1.0, 1.0, 1.0, 1.0, 1.0]}, {"minimum_eV": -0.21, "height_A": 3.37, "nearest_neighbours_A": {"S": [2.59, 2.59], "Ga": [2.62]}}, {"hop": "climbed", "top_eV": 0.58, "images_height_A": [3.37, 3.25, 3.02, 2.36, 1.95, 1.95, 2.04, 1.92, 1.89], "images_eV": [-0.21, 0.04, 0.2, 0.58, 0.39, 0.12, -0.77, -0.74, -0.88], "images_cell_moment_muB": [1.0, 1.0, 1.0, 1.0, 1.0, 1.0, 1.0, 1.0, 1.0]}, {"minimum_eV": -0.88, "height_A": 1.89, "nearest_neighbours_A": {"S": [2.61, 2.61], "Ga": [2.98, 3.07, 3.08, 3.15]}}, {"hop": "climbed", "top_eV": 0.98, "images_height_A": [1.89, 1.88, 0.98, 0.48, -0.11, -0.23, -1.02, -0.73, -1.58], "images_eV": [-0.88, -0.86, -0.03, 0.8, 0.98, 0.9, 0.13, -0.43, -0.53], "images_cell_moment_muB": [1.0, 1.0, 1.0, 1.0, 1.0, 1.0, 1.0, 1.0, 1.0]}, {"minimum_eV": -0.53, "height_A": -1.58, "nearest_neighbours_A": {"S": [2.56, 2.56, 2.57], "Ga": [2.93]}}, {"hop": "climbed", "top_eV": 1.16, "images_height_A": [-1.58, -1.82, -1.56, -2.57, -3.41, -3.69, -3.42, -3.61, -3.92], "images_eV": [-0.53, -0.23, -0.18, -0.18, 0.6, 0.64, 0.94, 1.16, 0.83], "images_cell_moment_muB": [1.0, 1.0, 1.0, 1.0, 1.0, 1.0, 1.0, 1.0, 1.0]}, {"minimum_eV": 0.83, "height_A": -3.92, "nearest_neighbours_A": {"S": [2.58, 2.62, 2.62]}}, {"hop": "climbed", "top_eV": 1.25, "images_height_A": [-3.92, -4.0, -3.79, -3.59, -3.59], "images_eV": [0.83, 1.25, 1.02, 0.95, 0.7], "images_cell_moment_muB": [1.0, 1.0, 1.0, 1.0, 1.0]}, {"minimum_eV": 0.7, "height_A": -3.59, "nearest_neighbours_A": {"S": [2.56, 2.56, 2.6], "Ga": [2.71]}}], "crosses_this_far_from_the_axis_A": 2.0, "higher_paths_tops_eV": [1.46, 1.47]}, "structures": {"about": "Cartesian positions in Å, from r²SCAN+rVV10, of the guest and of 24 of the sheet's atoms about its way.", "cell": [[14.308, 0.0, 0.0], [-7.154, 12.391, 0.0], [0.0, 0.0, 19.0]], "empty": ["Ga -1.56 0.90 1.17", "Ga -1.74 1.00 -1.29", "S 0.00 0.00 -2.47", "S -1.74 2.99 2.26", "S -1.79 3.10 -2.29", "Ga 0.00 -1.80 1.17", "Ga 0.00 -2.01 -1.29", "S 1.72 -3.00 2.26", "S 1.79 -3.10 -2.29", "Ga 1.56 0.90 1.17", "Ga 1.74 1.00 -1.29", "S 3.46 0.01 2.26", "S 3.58 0.00 -2.29", "Ga 0.00 4.12 1.22", "Ga 0.00 4.14 -1.22", "S 1.74 2.99 2.26", "S 1.79 3.10 -2.29", "Ga 3.57 -2.06 1.22", "Ga 3.59 -2.07 -1.22", "Ga 3.56 4.09 1.24", "S -3.46 0.01 2.26", "S -3.58 0.00 -2.29", "S -1.72 -3.00 2.26", "S -1.79 -3.10 -2.29"], "landing_from_above": ["Y 0.00 1.06 3.08", "Ga -1.79 0.71 1.01", "Ga -1.84 1.03 -1.39", "S 0.00 0.03 -2.42", "S -1.75 2.99 2.29", "S -1.81 3.14 -2.36", "Ga 0.00 -1.48 1.40", "Ga 0.00 -1.92 -1.07", "S 1.77 -3.01 2.30", "S 1.75 -3.05 -2.18", "Ga 1.79 0.71 1.01", "Ga 1.84 1.03 -1.40", "S 3.63 0.00 2.29", "S 3.64 -0.04 -2.41", "Ga 0.00 4.10 1.19", "Ga 0.00 4.10 -1.26", "S 1.75 3.00 2.29", "S 1.81 3.14 -2.37", "Ga 3.59 -2.09 1.25", "Ga 3.60 -2.05 -1.20", "Ga 3.61 4.10 1.22", "S -3.63 0.00 2.29", "S -3.64 -0.04 -2.41", "S -1.77 -3.01 2.30", "S -1.75 -3.05 -2.18"], "landing_from_below": ["Y 2.02 1.17 -3.36", "Ga -1.58 1.04 1.33", "Ga -1.80 1.08 -1.15", "S -0.03 -0.02 -2.32", "S -1.81 3.16 2.27", "S -1.79 3.12 -2.29", "Ga 0.11 -1.90 1.33", "Ga 0.03 -2.10 -1.14", "S 1.83 -3.15 2.27", "S 1.81 -3.11 -2.29", "Ga 1.02 0.58 1.55", "Ga 1.80 1.04 -0.66", "S 3.44 -0.04 2.34", "S 4.01 -0.30 -2.71", "Ga 0.04 4.11 1.23", "Ga 0.00 4.20 -1.25", "S 1.69 3.00 2.33", "S 1.75 3.64 -2.73", "Ga 3.58 -2.03 1.23", "Ga 3.63 -2.10 -1.24", "Ga 3.43 4.02 1.18", "S -3.49 0.03 2.31", "S -3.53 0.02 -2.29", "S -1.72 -3.04 2.31", "S -1.75 -3.07 -2.29"], "top_of_the_path": ["Y 1.06 1.50 -3.78", "Ga -1.45 1.18 1.36", "Ga -1.89 1.08 -1.11", "S -0.09 -0.14 -2.21", "S -1.79 3.22 2.39", "S -1.63 3.06 -2.41", "Ga 0.25 -2.06 1.17", "Ga 0.00 -2.40 -1.25", "S 1.88 -3.27 2.28", "S 1.85 -3.18 -2.46", "Ga 0.89 0.28 1.48", "Ga 1.68 0.86 -0.73", "S 3.34 -0.02 2.30", "S 3.35 0.09 -2.26", "Ga 0.05 4.22 1.38", "Ga -0.10 4.23 -1.06", "S 1.78 3.16 2.30", "S 1.81 3.06 -1.88", "Ga 3.55 -2.04 1.23", "Ga 3.51 -2.10 -1.25", "Ga 3.55 4.19 1.38", "S -3.43 0.08 2.22", "S -3.60 0.02 -2.35", "S -1.65 -3.00 2.22", "S -1.84 -3.16 -2.46"]}, "notes_on_the_results": {"doubts": ["The finer k-mesh moved r²SCAN+rVV10's binding energy from 3.95 to 4.20 eV, so it probably depends on the cell's size too."]}, "run_times": ["relaxation with r²SCAN+rVV10 in our DFT code (4 atoms): 8 s on 8 vCPUs (AMD EPYC).", "starting structures, relaxed by the learned potential PET-MAD-S 1.6 (63 atoms): 28 s on 4 vCPUs (AMD EPYC).", "r²SCAN+rVV10 relaxations in our DFT code, with searches for lower electronic states, 41 runs (63 to 64 atoms): 27 to 1,145 s each on 16 vCPUs (AMD EPYC, Intel Xeon).", "a search for resting places and paths, by the learned potential PET-MAD-S 1.6 (64 atoms): 2,515 s on 8 vCPUs (AMD EPYC).", "r²SCAN+rVV10 climbing elastic band in our DFT code, with a search for lower electronic states at its top, 17 runs (64 atoms): 338 to 2,263 s each on 16 vCPUs (AMD EPYC, Intel Xeon).", "single points in our DFT code, with searches for lower electronic states, by r²SCAN+rVV10, rev-vdW-DF2, RPBE, 6 runs (1 to 64 atoms): 85 to 549 s each on 16 vCPUs (AMD EPYC, AMD EPYC 9755, Intel Xeon).", "HSE06+rVV10 single point in our DFT code, started from r²SCAN+rVV10's, with searches for lower electronic states, 4 runs (1 to 64 atoms): 18 to 26 s each on one H100.", "single points in our DFT code, with searches for lower electronic states, by r²SCAN+rVV10 (63 atoms): 75 s on 16 vCPUs (Intel Xeon).", "HSE06+rVV10 single point in our DFT code, started from r²SCAN+rVV10's, with searches for lower electronic states (63 atoms): 15 s on one H200.", "r²SCAN+rVV10 relaxation of the solid metal in our DFT code (2 atoms): 81 s on 8 vCPUs (AMD EPYC 9755)."]}